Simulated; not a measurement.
{"material": "amorphous Hf₅₆Al₂₄Y₂₀ oxynitride with 17% N", "family": "amorphous high-κ oxides", "design": {"base": "Hf", "second": "Al", "second_percent": 24, "third": "Y", "third_percent": 20, "fourth": null, "fourth_percent": 0, "nitrogen": 17}, "nominal_atomic_percent": {"Al": 9.09, "Hf": 21.21, "N": 10.56, "O": 51.57, "Y": 7.57}, "method": "One cell of this glass, which learned potentials quenched from the melt and DFT then relaxed. One cell's values scatter about the glass's. Springs kept the hot anions from pairing. So fast a quench leaves more disorder than a real glass has, and the composition may really crystallise or unmix. VASP then calculated the cells in r²SCAN+rVV10 at one k-point, without spin. A learned potential proposes how the ions follow a strain or a field, and directions in which it slides are pinned. That can leave one cell's modulus a fifth too high. The moduli are Voigt's averages, an upper bound. Neighbours are counted within 1.32 times the cation's usual distance to its three nearest anions, and their means are over the cations. The mean bond length averages each kind of bond's median. The formation energy is from the elements' crystals and molecules, with no correction. The electrons' responses are plain r²SCAN's. The spectrum is of independent electrons on a finer mesh, with the empty bands raised by HSE06's shift. Tauc's line is fitted where α is 30,000 to 200,000 per cm, and no gap is given where it ends well below the cells' lowest transitions. The index is at 633 nm, from ε∞ in a finite field, with that spectrum's dispersion.", "check_against_measurements": {"summary": "Against measurements on dense films and bulk glasses of oxides and oxynitrides, this method's mean error, and its root-mean-square error in a change, were: density 1% low and 5% (45 cases); Young's modulus 18% low and 21% (29 cases); index 1% high and 3% (34 cases); dielectric constant κ 3% low and 37% (76 cases); Tauc gap 13% low and 23% (31 cases, and 1 with no value). Over amorphous materials of all sorts, they were 1% high and 2% for 50 bond lengths, and 1% high and 13% for 53 coordination numbers. No formation energy or thermal conductivity was compared.", "properties": {"density": {"bar": "met", "least_change_taken_as_resolved": "12%"}, "Young's modulus": {"bar": "missed, with an error in a change of 21% (23% among films), against a bar of 11% and 64% for predicting no change", "least_change_taken_as_resolved": "26%"}, "refractive index": {"bar": "missed, with an error in a change of 4.1% among films, against a bar of 3.5% and 19% for predicting no change", "least_change_taken_as_resolved": "7%"}, "dielectric constant κ": {"bar": "missed, with an error in a change of 37% (45% among films), against a bar of 15% and 90% for predicting no change", "least_change_taken_as_resolved": "57%"}, "Tauc gap": {"bar": "missed, with an error in a change of 23%, against a bar of 9% and 39% for predicting no change", "least_change_taken_as_resolved": "26%"}, "mean bond length": {"bar": "missed, with an error in a change of 2.7% among films, against a bar of 2% and 22% for predicting no change", "least_change_taken_as_resolved": "4%"}, "mean coordination number": {"bar": "missed, with an error in a change of 13% (15% among films), against a bar of 10% and 69% for predicting no change", "least_change_taken_as_resolved": "17%"}}}, "atoms_in_the_cell": {"Al": 9, "Hf": 21, "N": 10, "O": 51, "Y": 7}, "density_g_per_cm3": 7.588, "youngs_modulus_gpa": 161.979, "mean_coordination": 5.73, "mean_bond_length_angstrom": 2.103, "formation_energy_ev_per_atom": -3.294, "static_dielectric_constant": 18.256, "refractive_index": 2.11, "tauc_gap_ev": 4.142, "bulk_modulus_gpa": 132.76, "shear_modulus_gpa": 62.46, "electronic_dielectric_constant": 4.29, "hse06_gap_between_levels_at_gamma_ev": 4.401, "failures": [], "structure_from_the_learned_potential": {"cubic_cell_side_angstrom": 10.697, "positions_angstrom": {"Al": [[1.654, 6.788, 0.735], [1.254, 10.54, 8.936], [0.197, 2.067, 9.073], [9.586, 0.493, 3.691], [3.538, 6.163, 2.551], [7.165, 1.801, 5.154], [8.676, 3.163, 2.642], [10.128, 1.173, 0.657], [1.388, 7.764, 8.504]], "Hf": [[1.657, 4.496, 7.596], [6.954, 8.266, 6.589], [3.079, 4.3, 4.729], [8.854, 3.304, 6.86], [10.059, 5.192, 9.903], [0.009, 4.948, 4.892], [5.642, 3.115, 2.576], [1.193, 3.701, 2.168], [8.957, 8.338, 0.11], [4.418, 7.932, 10.453], [3.826, 9.874, 7.131], [0.832, 9.536, 1.749], [6.165, 10.159, 9.152], [5.296, 8.16, 3.908], [3.998, 4.213, 10.336], [6.851, 5.912, 1.617], [1.321, 1.699, 5.804], [8.833, 8.163, 3.81], [6.817, 5.181, 5.066], [3.358, 1.005, 0.134], [7.162, 5.681, 8.981]], "N": [[1.865, 5.644, 5.931], [4.99, 8.433, 8.561], [2.158, 2.584, 3.956], [7.029, 7.207, 4.463], [0.667, 1.011, 7.702], [7.239, 4.454, 3.145], [8.653, 4.187, 8.634], [0.15, 3.442, 6.383], [1.834, 5.298, 3.292], [5.133, 8.785, 5.881]], "O": [[2.86, 0.214, 5.647], [5.626, 1.798, 4.259], [9.81, 2.905, 1.114], [8.699, 8.887, 5.711], [0.263, 9.118, 8.658], [4.69, 9.881, 0.2], [8.277, 7.426, 1.831], [7.231, 9.315, 0.052], [2.49, 10.66, 1.738], [0.664, 5.267, 0.765], [6.632, 6.349, 7.142], [7.695, 9.499, 8.033], [10.677, 0.803, 2.341], [0.121, 9.062, 3.49], [2.265, 7.783, 2.172], [9.865, 10.087, 0.545], [7.371, 2.164, 1.758], [0.181, 7.836, 0.672], [6.847, 3.304, 6.094], [5.244, 0.571, 7.577], [10.216, 6.829, 4.477], [0.679, 3.697, 9.26], [2.969, 10.465, 9.013], [5.145, 7.081, 2.081], [5.154, 9.901, 3.085], [2.414, 7.74, 9.984], [2.414, 8.21, 7.088], [3.298, 5.886, 0.734], [0.645, 6.163, 8.557], [4.851, 4.852, 5.808], [8.847, 6.913, 9.385], [5.905, 4.065, 9.015], [10.148, 3.92, 3.318], [8.743, 4.953, 5.67], [3.738, 6.967, 4.305], [3.816, 2.417, 9.403], [9.336, 1.517, 9.693], [6.019, 6.57, 10.409], [2.881, 3.082, 6.608], [8.158, 5.044, 0.317], [2.689, 3.077, 0.872], [1.087, 1.01, 10.372], [8.534, 1.942, 4.024], [6.34, 1.147, 10.151], [4.678, 1.528, 1.682], [5.635, 4.195, 0.859], [10.535, 0.482, 5.167], [8.161, 1.324, 6.587], [8.284, 10.05, 3.169], [4.4, 4.61, 3.162], [3.421, 5.152, 8.547]], "Y": [[7.606, 2.846, 10.309], [9.546, 10.398, 7.082], [1.593, 7.526, 4.398], [3.593, 0.72, 3.554], [6.518, 0.048, 1.596], [4.917, 2.812, 7.465], [4.105, 6.661, 6.904]]}}, "structure_relaxed_by_dft": {"cubic_cell_side_angstrom": 10.682, "positions_angstrom": {"Al": [[1.65, 6.786, 0.73], [1.255, 10.524, 8.927], [0.188, 2.06, 9.069], [9.566, 0.494, 3.69], [3.517, 6.168, 2.557], [7.146, 1.792, 5.155], [8.669, 3.168, 2.645], [10.106, 1.18, 0.66], [1.367, 7.748, 8.488]], "Hf": [[1.659, 4.474, 7.594], [6.937, 8.258, 6.588], [3.095, 4.28, 4.72], [8.847, 3.288, 6.84], [10.051, 5.178, 9.891], [0.037, 4.955, 4.882], [5.645, 3.115, 2.571], [1.186, 3.686, 2.162], [8.943, 8.336, 0.089], [4.403, 7.908, 10.441], [3.805, 9.855, 7.103], [0.826, 9.534, 1.743], [6.136, 10.133, 9.142], [5.291, 8.156, 3.898], [4.007, 4.214, 10.318], [6.844, 5.915, 1.601], [1.311, 1.692, 5.786], [8.824, 8.148, 3.805], [6.82, 5.175, 5.067], [3.363, 1.003, 0.13], [7.16, 5.673, 8.962]], "N": [[1.876, 5.639, 5.935], [4.996, 8.397, 8.537], [2.156, 2.581, 3.936], [7.017, 7.198, 4.458], [0.673, 1.018, 7.692], [7.252, 4.454, 3.13], [8.655, 4.17, 8.615], [0.161, 3.442, 6.369], [1.832, 5.293, 3.296], [5.105, 8.759, 5.873]], "O": [[2.837, 0.196, 5.615], [5.603, 1.821, 4.266], [9.805, 2.923, 1.099], [8.661, 8.897, 5.696], [0.247, 9.106, 8.663], [4.684, 9.864, 0.198], [8.279, 7.419, 1.823], [7.197, 9.277, 0.052], [2.493, 10.646, 1.734], [0.67, 5.27, 0.767], [6.643, 6.327, 7.115], [7.69, 9.472, 8.046], [10.662, 0.821, 2.344], [0.121, 9.059, 3.487], [2.263, 7.774, 2.17], [9.814, 10.084, 0.577], [7.379, 2.159, 1.76], [0.184, 7.84, 0.657], [6.844, 3.3, 6.086], [5.223, 0.56, 7.552], [10.204, 6.839, 4.509], [0.687, 3.683, 9.258], [2.969, 10.439, 9.003], [5.13, 7.091, 2.062], [5.166, 9.905, 3.089], [2.405, 7.721, 9.956], [2.383, 8.205, 7.063], [3.297, 5.883, 0.736], [0.637, 6.146, 8.536], [4.848, 4.83, 5.815], [8.833, 6.898, 9.359], [5.904, 4.055, 9.005], [10.149, 3.893, 3.328], [8.742, 4.934, 5.653], [3.733, 6.959, 4.302], [3.809, 2.416, 9.385], [9.315, 1.503, 9.681], [5.989, 6.535, 10.385], [2.875, 3.065, 6.592], [8.142, 5.05, 0.299], [2.697, 3.077, 0.868], [1.079, 1.003, 10.366], [8.517, 1.945, 4.03], [6.312, 1.145, 10.147], [4.68, 1.532, 1.678], [5.644, 4.175, 0.854], [10.508, 0.477, 5.167], [8.132, 1.303, 6.587], [8.273, 10.036, 3.164], [4.415, 4.62, 3.152], [3.424, 5.139, 8.534]], "Y": [[7.576, 2.847, 10.294], [9.525, 10.37, 7.092], [1.597, 7.549, 4.435], [3.599, 0.729, 3.541], [6.519, 0.046, 1.589], [4.912, 2.812, 7.451], [4.081, 6.642, 6.881]]}}, "run_times": ["melt and quench on the learned potential PET-MAD-S 1.6 (with VASP's single points, to correct its pressure), 6 runs (98 to 103 atoms): 7,639 to 8,780 s each on 4 vCPUs (AMD EPYC).", "r²SCAN+rVV10 relaxation in VASP, 6 runs (98 to 103 atoms): 434 to 631 s each on 16 vCPUs (AMD EPYC).", "r²SCAN response to a field in VASP, 4 runs (98 to 103 atoms): 1,036 to 1,885 s each on 16 vCPUs (AMD EPYC, Intel Xeon).", "r²SCAN+rVV10 force constants in VASP, 4 runs (98 to 103 atoms): 532 to 926 s each on 16 vCPUs (AMD EPYC, Intel Xeon).", "r²SCAN+rVV10 elastic constants in VASP, 5 runs (98 to 103 atoms): 861 to 1,906 s each on 16 vCPUs (AMD EPYC).", "HSE06 levels in VASP, 4 runs (98 to 103 atoms): 138 to 345 s each on 16 vCPUs (AMD EPYC).", "r²SCAN optical spectrum in VASP, 4 runs (98 to 103 atoms): 654 to 877 s each on 16 vCPUs (AMD EPYC).", "r²SCAN+rVV10 elastic constants in VASP, with no result: 1,307 s on 16 vCPUs (AMD EPYC)."]}